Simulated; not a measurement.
{"formula": "MnPd9In2", "space_group": "P4/mmm", "property": "altermagnetism and spin splitting", "method": {"name": "r²SCAN", "program": "dft", "known_error": "Its classing of a given order agreed with a second analysis for all 137 antiferromagnets in our tests, so it is as sure as the calculated order and structure."}, "notes": ["The remaining notes are on the crystal's structure and ground state.", "r²SCAN can give a metal moments that are too large, or that the real one lacks, and can choose the wrong order."], "values": {"is_altermagnet": false, "largest_spin_moment_within_a_sphere_μB": 4.12}, "structure": {"cell": {"a": 3.978, "c": 11.819}, "sites": [["Mn", "1a", 0, 0, 0], ["Pd", "1c", 0.5, 0.5, 0], ["Pd", "2e", 0, 0.5, 0.5], ["Pd", "2h", 0.5, 0.5, 0.3291], ["Pd", "4i", 0, 0.5, 0.1602], ["In", "2g", 0, 0, 0.3308]], "relaxed_in": "r²SCAN", "starting_structure": "a calculated one from the Alexandria database"}, "ground_state": {"method": "r²SCAN", "program": "dft", "energy_above_hull_meV_per_atom": 22, "magnetic_order": "antiferromagnetic"}, "notes_on_the_results": {"notes": ["In the calculated order, spins are parallel out to 11.25 Å, and opposed in all of the Mn–Mn pairs at 11.82 Å and in none at 11.93 Å. The real crystal's pattern can be another.", "It isn't an altermagnet, since a translation takes one spin's atoms to the other's, which makes the two spins' bands the same at every k-point. None of the orders that were searched is one."]}}